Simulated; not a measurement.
{"material": "amorphous SiO₂/largely crystalline HfO₂ with an oxide layer of 50% Ac and 50% Ce, at 3.6×10¹⁴ cations/cm²", "family": "thinner and thicker dipole layers between amorphous silica and largely crystalline hafnia", "design": {"dopant": "Ce", "codopant": "Ac", "share": 50, "cations": 4}, "added_cations_1e14_per_cm2": {"Ac": 1.81, "Ce": 1.81}, "method": "Learned potentials made this structure. NEP89 quenched the two films, and PET-MAD relaxed them, and then, with every mass set to 25 u, melted the middle of the stack at 5000 K, held it at 3200 K for 4.5 ps, cooled it to 1400 K in 9 ps and then to 100 K, and relaxed it. r²SCAN at 500 eV (PAW, Γ point, dipole correction) then relaxed it for up to 12 steps, towards 0.12 eV/Å. Atoms tagged 0 stayed where the potentials put them, and those tagged 2 moved as one body. The undoped stacks' and crystalline oxides' values were calculated beforehand in the DFT code, with the same PAW files. A threshold shift is the vacuum step of a blank, which is the same stack with a layer of HfO₂, less this stack's. The blank's layer has as many cations as this one. What HSE06 adds to the blank is taken from a blank with eight. No cell was tested for whether bonds still join the silica to the hafnia.", "check_against_measurements": "At this dose the method failed its check. With La, Al and Y, mean shifts from the blank were 0.165 V off, where predicting no shift gives 0.166, though the three came out in the measured order. From the stack with no layer, which wasn't the check's zero, they were 0.05 V off. The measured values were interpolated or scaled from other doses, and the other elements and quantities are unchecked at this one. No measured shift was compared for Ac. No measured shift was compared for Ce.", "limits": "There is no silicon channel, gate metal or fixed charge, and the layer was put at the interface by hand. The potentials have no explicit long-range electrostatics. PET-MAD's energies favour large dipoles more than r²SCAN's do, so it probably exaggerates differences between layers. The slab's free faces can set its gap. The melt's height is fixed by an assumed volume for each oxide, which the added thickness mostly repeats.", "note": "This is one small glass. Its step scatters from glass to glass by 0.6 to 1.2 V, depending on the layer, so only the mean of many is a prediction. A state's shares are as the DFT code divides it among the atoms, and another division would give other shares.", "zero_of_the_shifts": "The blank only adds HfO₂ to HfO₂, which should shift nothing, yet its vacuum step lies 0.21 ± 0.05 V from that of the stack with no layer, for an unknown cause. So the zero of these shifts is unsure by about that much, and those from the blank were mostly more negative than the measured ones.", "threshold_shift_of_all_cells_V": {"mean": -0.385, "standard_error": 0.079, "cells": 124, "mean_from_the_stack_with_no_layer": -0.179}, "r2SCAN": {"vacuum_step_hafnia_less_silica_eV": -1.617, "slab_gap_eV": 1.564, "highest_filled_state_shares": {"Si": 0.0, "O": 0.94, "Hf": 0.03, "Ac": 0.0, "Ce": 0.02}, "lowest_empty_state_shares": {"Si": 0.0, "O": 0.04, "Hf": 0.0, "Ac": 0.0, "Ce": 0.96}, "threshold_shift_V": 0.436, "largest_force_left_eV_per_angstrom": 0.101, "dopants": {"Ac": {"effective_coordination_number": 5.75, "oxygen_bond_angstrom": 2.575, "share_of_its_oxygens_on_Si": 0.42, "share_of_its_oxygens_on_Hf": 0.92}, "Ce": {"effective_coordination_number": 5.01, "oxygen_bond_angstrom": 2.261, "share_of_its_oxygens_on_Si": 0.21, "share_of_its_oxygens_on_Hf": 0.93}}, "Si_O_Si_bridges": 42, "oxygens_on_one_Si": 12, "O_O_bonds": 0}, "structure_from_the_learned_potentials": {"cell_angstrom": [10.5, 10.5, 28.0], "elements": "Si Si O O O Si O Si Si O O Si O O Si O O O O O O Si O O Si Si Si Si O O O Si O O O O Si O Si O O O O O Si O O O Si O O Si O Si O O Si O O O Si O Si O O O O O Si O Si O O O O Hf O Hf O Hf O O Hf O Hf Hf O O Hf O O O Hf O Hf O Hf O O O Hf O Hf O Hf Hf O Hf O O O O O O O O O O O O Hf O O O O Hf Hf O O Hf O O O Hf Hf Hf O Hf O O Hf O O O O O O O Ac Ac Ce O O O Ce", "tags": "01101100010001111011011010111101100111011111110010010011101000001100010021211111222212222112121221111122111221211121212122121212122221222111221111111111111", "positions_angstrom": [[5.265, 9.789, 6.142], [7.502, 5.793, 9.174], [0.335, 6.634, 13.618], [4.364, 3.748, 6.546], [8.529, 5.089, 10.232], [0.84, 7.856, 12.699], [2.082, 4.79, 7.197], [4.171, 7.804, 8.155], [0.012, 1.104, 6.868], [3.359, 8.996, 14.771], [4.382, 6.175, 7.874], [0.307, 8.926, 5.877], [2.952, 1.602, 7.351], [7.322, 9.595, 17.066], [8.993, 9.195, 11.002], [3.318, 2.671, 11.408], [6.508, 2.04, 13.505], [5.263, 8.869, 7.519], [8.132, 2.642, 9.184], [9.301, 0.279, 11.008], [6.665, 4.502, 8.667], [3.656, 7.134, 11.168], [1.796, 2.933, 9.068], [0.81, 10.486, 5.98], [2.438, 10.101, 14.04], [8.231, 9.89, 6.114], [3.93, 4.355, 18.579], [6.617, 7.572, 11.429], [2.245, 7.61, 11.864], [1.074, 1.221, 11.892], [0.596, 0.721, 8.366], [6.185, 3.339, 12.602], [10.016, 8.374, 11.938], [3.448, 6.298, 5.506], [4.139, 8.991, 5.215], [7.394, 9.016, 11.35], [2.625, 1.208, 11.511], [6.23, 3.134, 10.972], [2.056, 1.378, 8.684], [1.967, 4.411, 12.794], [9.3, 8.407, 9.637], [1.663, 0.665, 15.004], [6.582, 6.876, 9.951], [3.218, 0.265, 12.726], [9.284, 3.746, 9.706], [4.712, 4.048, 12.974], [1.498, 8.148, 5.086], [10.365, 4.466, 8.673], [10.014, 1.56, 11.736], [6.758, 9.815, 5.455], [2.825, 8.132, 7.296], [6.537, 3.058, 9.358], [8.307, 6.558, 7.966], [2.994, 7.885, 5.689], [3.825, 7.886, 9.731], [2.748, 0.635, 9.964], [3.333, 4.178, 12.03], [8.932, 0.849, 6.505], [8.764, 1.09, 15.596], [9.318, 9.075, 5.188], [3.603, 5.219, 6.766], [0.397, 2.699, 6.758], [4.455, 2.186, 7.153], [5.073, 0.924, 6.316], [3.635, 5.493, 11.074], [1.104, 9.215, 13.593], [5.297, 2.321, 8.552], [10.45, 8.149, 7.295], [1.056, 3.74, 7.867], [5.048, 7.626, 11.952], [9.045, 8.014, 8.125], [8.076, 9.159, 7.547], [2.164, 5.737, 22.854], [4.17, 8.176, 17.041], [9.16, 5.737, 22.851], [0.534, 8.774, 18.428], [1.939, 7.152, 18.33], [4.021, 7.658, 18.922], [4.031, 5.735, 17.715], [7.373, 0.155, 18.683], [9.153, 2.927, 22.91], [2.158, 0.486, 22.86], [0.411, 1.778, 22.488], [0.415, 0.525, 20.905], [8.274, 6.298, 14.137], [9.166, 9.616, 21.391], [9.164, 0.488, 22.862], [0.41, 3.251, 21.102], [3.912, 7.026, 22.487], [3.001, 6.066, 14.862], [8.605, 1.879, 18.599], [5.661, 8.176, 22.914], [7.714, 6.477, 18.94], [5.657, 0.486, 22.847], [2.459, 7.424, 16.179], [7.419, 0.519, 20.904], [2.162, 4.364, 21.383], [7.146, 5.368, 17.503], [0.49, 3.051, 17.654], [2.256, 3.397, 15.398], [7.252, 3.395, 18.166], [5.908, 7.264, 19.183], [9.157, 4.362, 21.385], [7.398, 5.773, 20.904], [2.116, 1.88, 16.668], [4.123, 0.983, 18.738], [9.394, 1.811, 13.177], [5.655, 4.366, 21.387], [2.164, 2.929, 22.911], [7.246, 4.339, 13.367], [2.162, 8.179, 22.913], [0.452, 0.264, 17.457], [3.656, 0.563, 16.918], [6.052, 1.727, 18.511], [7.416, 8.497, 21.102], [8.877, 4.567, 19.236], [5.657, 5.734, 22.865], [9.316, 9.868, 19.288], [3.9, 0.517, 20.899], [2.181, 1.62, 18.908], [5.662, 9.608, 21.384], [5.654, 2.927, 22.911], [2.316, 9.388, 19.303], [3.913, 8.493, 21.094], [7.055, 3.169, 16.204], [3.907, 1.777, 22.48], [1.143, 4.86, 14.559], [3.909, 3.241, 21.086], [9.595, 7.218, 18.559], [7.411, 7.026, 22.489], [0.415, 8.497, 21.092], [0.416, 5.774, 20.9], [7.404, 3.247, 21.092], [0.118, 1.494, 18.938], [0.414, 7.03, 22.482], [2.163, 9.615, 21.385], [3.916, 5.77, 20.903], [8.22, 2.776, 14.529], [8.562, 8.251, 14.724], [3.886, 3.072, 17.57], [7.407, 1.78, 22.483], [9.167, 8.177, 22.914], [5.441, 9.846, 19.261], [6.487, 6.542, 15.027], [0.942, 5.82, 16.372], [10.0, 2.933, 10.876], [2.443, 4.44, 19.298], [9.493, 4.509, 14.654], [4.97, 4.703, 15.536], [5.902, 8.853, 15.389], [0.487, 5.24, 18.32], [7.57, 6.741, 12.399], [5.456, 4.207, 19.267], [0.761, 8.528, 16.422], [9.855, 9.964, 15.316]]}, "structure_after_r2SCAN": {"cell_angstrom": [10.5, 10.5, 28.0], "elements": "Si Si O O O Si O Si Si O O Si O O Si O O O O O O Si O O Si Si Si Si O O O Si O O O O Si O Si O O O O O Si O O O Si O O Si O Si O O Si O O O Si O Si O O O O O Si O Si O O O O Hf O Hf O Hf O O Hf O Hf Hf O O Hf O O O Hf O Hf O Hf O O O Hf O Hf O Hf Hf O Hf O O O O O O O O O O O O Hf O O O O Hf Hf O O Hf O O O Hf Hf Hf O Hf O O Hf O O O O O O O Ac Ac Ce O O O Ce", "tags": "01101100010001111011011010111101100111011111110010010011101000001100010021211111222212222112121221111122111221211121212122121212122221222111221111111111111", "positions_angstrom": [[5.265, 9.789, 6.142], [7.513, 5.791, 9.17], [0.485, 6.764, 13.573], [4.364, 3.748, 6.546], [8.535, 5.09, 10.228], [1.011, 7.993, 12.669], [2.082, 4.79, 7.197], [4.171, 7.804, 8.155], [0.012, 1.104, 6.868], [3.647, 9.132, 14.675], [4.382, 6.175, 7.874], [0.307, 8.926, 5.877], [2.952, 1.602, 7.351], [7.96, 9.986, 16.861], [9.112, 9.248, 10.956], [3.464, 2.751, 11.305], [6.755, 2.126, 13.534], [5.263, 8.869, 7.519], [8.179, 2.651, 9.11], [9.436, 0.324, 10.88], [6.665, 4.502, 8.667], [3.81, 7.192, 11.174], [1.782, 2.928, 9.073], [0.81, 10.486, 5.98], [2.688, 10.216, 13.964], [8.231, 9.89, 6.114], [4.431, 4.573, 18.487], [6.753, 7.644, 11.408], [2.403, 7.663, 11.863], [1.202, 1.351, 11.824], [0.596, 0.721, 8.366], [6.413, 3.373, 12.567], [10.208, 8.53, 11.895], [3.448, 6.298, 5.506], [4.139, 8.991, 5.215], [7.505, 9.106, 11.309], [2.752, 1.3, 11.435], [6.366, 3.081, 10.953], [2.056, 1.378, 8.684], [2.189, 4.501, 12.75], [9.346, 8.371, 9.636], [2.005, 0.815, 14.94], [6.641, 6.907, 9.957], [3.394, 0.365, 12.618], [9.291, 3.749, 9.708], [4.919, 4.067, 12.914], [1.498, 8.148, 5.086], [10.365, 4.466, 8.673], [10.112, 1.552, 11.709], [6.758, 9.815, 5.455], [2.825, 8.132, 7.296], [6.579, 3.038, 9.325], [8.307, 6.558, 7.966], [2.994, 7.885, 5.689], [3.902, 7.936, 9.73], [2.818, 0.656, 9.923], [3.543, 4.232, 11.974], [8.932, 0.849, 6.505], [9.423, 1.545, 15.698], [9.318, 9.075, 5.188], [3.603, 5.219, 6.766], [0.397, 2.699, 6.758], [4.455, 2.186, 7.153], [5.073, 0.924, 6.316], [3.848, 5.558, 11.046], [1.339, 9.334, 13.566], [5.297, 2.321, 8.552], [10.45, 8.149, 7.295], [1.056, 3.74, 7.867], [5.194, 7.704, 11.95], [9.045, 8.014, 8.125], [8.076, 9.159, 7.547], [2.686, 5.984, 22.766], [4.553, 8.381, 16.938], [9.682, 5.984, 22.762], [1.016, 9.014, 18.358], [2.377, 7.36, 18.209], [4.489, 7.83, 18.808], [4.508, 5.951, 17.633], [7.885, 0.423, 18.581], [9.675, 3.175, 22.822], [2.681, 0.734, 22.772], [0.933, 2.026, 22.4], [0.937, 0.772, 20.816], [8.608, 6.483, 14.053], [9.688, 9.863, 21.302], [9.687, 0.735, 22.774], [0.932, 3.498, 21.014], [4.434, 7.274, 22.398], [3.266, 6.229, 14.772], [9.097, 2.15, 18.552], [6.183, 8.424, 22.825], [8.22, 6.712, 18.853], [6.179, 0.734, 22.758], [2.812, 7.649, 16.063], [7.942, 0.767, 20.816], [2.685, 4.612, 21.294], [7.747, 5.585, 17.407], [0.978, 3.3, 17.641], [2.572, 3.576, 15.356], [7.741, 3.635, 18.064], [6.416, 7.535, 19.016], [9.679, 4.609, 21.296], [7.92, 6.02, 20.816], [2.527, 2.018, 16.586], [4.626, 1.213, 18.622], [9.523, 1.606, 13.194], [6.177, 4.614, 21.298], [2.686, 3.176, 22.823], [7.474, 4.425, 13.268], [2.684, 8.426, 22.824], [0.956, 0.518, 17.42], [4.147, 0.796, 16.798], [6.551, 1.973, 18.4], [7.938, 8.744, 21.013], [9.414, 4.815, 19.176], [6.179, 5.982, 22.776], [9.815, 10.13, 19.204], [4.422, 0.765, 20.811], [2.688, 1.833, 18.819], [6.185, 9.855, 21.295], [6.176, 3.174, 22.823], [2.843, 9.576, 19.21], [4.435, 8.74, 21.005], [7.426, 3.365, 16.124], [4.429, 2.025, 22.392], [1.44, 5.012, 14.516], [4.431, 3.488, 20.997], [10.071, 7.488, 18.514], [7.933, 7.273, 22.4], [0.937, 8.744, 21.003], [0.938, 6.021, 20.811], [7.926, 3.494, 21.003], [0.604, 1.743, 18.895], [0.937, 7.278, 22.394], [2.686, 9.862, 21.296], [4.438, 6.017, 20.814], [8.539, 2.926, 14.464], [8.862, 8.474, 14.603], [4.375, 3.298, 17.481], [7.929, 2.028, 22.394], [9.689, 8.424, 22.826], [5.994, 10.114, 19.156], [6.855, 6.711, 14.985], [1.216, 6.066, 16.286], [9.935, 2.976, 10.952], [2.959, 4.672, 19.227], [9.793, 4.614, 14.537], [5.311, 4.828, 15.383], [6.295, 9.055, 15.35], [0.966, 5.457, 18.258], [7.769, 6.863, 12.357], [5.963, 4.447, 19.177], [1.126, 8.774, 16.36], [10.105, 10.215, 15.3]]}, "run_times": ["melt and quench of 2 cells with the learned potential PET-MAD, 64 runs (155 atoms): 1,849 to 4,348 s each on 4 vCPUs (AMD EPYC, Intel Xeon).", "r²SCAN relaxation, 128 runs (155 atoms): 403 to 8,822 s each on 16 vCPUs (AMD EPYC, Intel Xeon).", "HSE06 single point, 4 runs (155 atoms): 722 to 1,228 s each on 16 vCPUs (AMD EPYC, Intel Xeon)."]}